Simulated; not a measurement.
{"formula": "Fr2RbCmF6", "space_group": "Fm-3m", "property": "refractive index and optical absorption", "method": {"name": "r²SCAN by independent particles, moved to HSE06's gap, without excitons, local fields, phonons or spin–orbit coupling", "program": "dft", "known_error": "We have no test on magnets, and in our tests on 54 other crystals with direct gaps over 1.2 eV, it missed the refractive index measured below the gap by 3% on average."}, "notes": ["In a magnet one shift for all transitions is crude, and those within an ion's own shell, which colour many such crystals, are missing. If p, d or f levels of Cm form a band edge, spin–orbit coupling mixes them, which can brighten a weak or forbidden transition, though not one that parity forbids. r²SCAN misplaces the f levels of Cm, so the transitions from or to them are unreliable.", "Spin–orbit coupling, which is left out, narrows the band gap by an estimated 0.78 eV, and may move the onsets by as much.", "The onsets share the error of HSE06's gap. We have no test on such magnets, and in our tests on four magnetic dioxides of actinides HSE06 missed the measured gap by 0.3 eV on average.", "The remaining notes are on the crystal's structure and ground state.", "Nearly all the compounds of Cm and Fr from which the hull is built are copies of like elements' compounds, so a missing competing phase is likelier than usual.", "The gap of a halide in r²SCAN is typically 25 to 35% too narrow, by our tests.", "With spin–orbit coupling a gap in r²SCAN is usually too narrow, so it needn't be nearer the real one than the gap without.", "r²SCAN can choose the wrong magnetic order, or give one to a crystal that really has none."], "caution": "The crystal's structure or ground state is in some doubt; see the notes after the results.", "values": {"refractive_index_at_long_wavelengths": 1.51, "electronic_permittivity": 2.28, "refractive_index_at_589_nm": 1.52, "abbe_number": 80, "onset_of_direct_absorption_at_1_per_μm_eV": 7.6, "onset_above_band_gap_eV": 2.34, "onset_of_direct_absorption_at_10_per_μm_eV": 7.8, "direct_absorption_at_589_nm_per_μm": 0, "efficiency_of_an_ideal_solar_cell_0.5_μm_thick_by_direct_absorption_percent": 0.0}, "structure": {"cell": {"a": 9.879}, "sites": [["Fr", "8c", 0.25, 0.25, 0.25], ["Rb", "4a", 0, 0, 0], ["Cm", "4b", 0.5, 0.5, 0.5], ["F", "24e", 0.2707, 0, 0]], "relaxed_in": "r²SCAN", "starting_structure": "a guess, made by putting other elements into another crystal's structure, with its cell estimated from like compounds, by learned potentials and a fit to DFT's volumes"}, "ground_state": {"method": "r²SCAN", "program": "dft", "energy_above_hull_meV_per_atom": 13, "magnetic_order": "ferromagnetic", "kind_of_order_is_decided_in_this_method": false}, "notes_on_the_results": {"notes": ["Every transition is moved up by 1.61 eV, which makes the least direct gap 5.26 eV, as in HSE06. That is also its band gap.", "The transition across r²SCAN's least direct gap, at Γ, is weak: its Kane energy 2|p|²/m is 0.25 eV, as a mean over polarisations. That is summed over the 3 transitions within about 0.03 eV of the lowest. The first transition at that point whose mean Kane energy is 1 eV or more lies 2.92 eV higher.", "Direct absorption that is under 1 per μm, but can still matter in a thick piece, begins at the least direct gap of 5.26 eV.", "Up to 12 eV, the mean ε₂, smoothed by 0.1 eV, has peaks of 0.60 at 7.9 eV, 0.95 at 8.4 eV, 0.90 at 9.7 eV and 2.6 at 11.3 eV.", "The remaining notes are on the crystal's structure and ground state.", "The magnetic order is undecided, since the lowest states are too close to rank with confidence.", "The gap depends on the order: in r²SCAN and on the same k-points, another state, with opposed spins and no net moment, has a gap that is 0.07 eV wider."]}, "run_times": {"this_property": ["HSE06 single point with band energies (10 atoms, 3×3×3 k-mesh, bands at 3 k-points, spin-polarised): 3.1 min on 16 vCPUs (Intel Xeon).", "r²SCAN single point with independent-particle optics, 2 runs (10 atoms, 6×6×6 k-mesh, spin-polarised): 2.5 min (1 k-point for the optics, 35 empty bands) and 15 min (57 empty bands, k·p interpolation between the k-points) on 4 vCPUs (Intel Xeon).", "Together these used 2.0 vCPU-hours."]}}